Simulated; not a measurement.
{"formula": "CeMg2Si2", "space_group": "P4/mmm", "property": "phonon-limited electrical resistivity", "method": {"name": "An attempt at harmonic phonons and their coupling to each spin's electrons by linear response in PBEsol, without spin–orbit coupling, and then at the Boltzmann equation with the spins held as they came out, whose result our own script scales to the converged plasma energies", "program": "dft"}, "notes": ["Magnons and disorder of the spins are left out. They add to the resistivity and mix the two spins' currents, the more so the nearer the ordering temperature is, which isn't calculated here. PBEsol treats the f electrons of Ce as ordinary band electrons, which is wrong where they are nearly localised. Spin–orbit coupling, which mixes the spins, is left out too, and may matter with Ce.", "These numbers are for spins that are held in order, which can itself make directions differ. If the real crystal orders only below 300 K, or not at all, then at 300 K its current isn't polarised, and any disordered moments may scatter more than the phonons do.", "It's in PBEsol since we don't run r²SCAN's linear response on magnets.", "The remaining notes are on the crystal's structure and ground state.", "r²SCAN leaves the 4f electron of trivalent Ce at the Fermi level, which can make an insulator a metal. A partly filled 4f shell has several states in r²SCAN, and a calculation can end in one that is up to 0.1 eV per atom above the lowest.", "r²SCAN can give a metal moments that are too large, or that the real one lacks, and can choose the wrong order."], "caution": "Some of these results are doubtful; see the notes after them.", "structure": {"cell": {"a": 4.237, "c": 5.83}, "sites": [["Ce", "1a", 0, 0, 0], ["Mg", "2e", 0, 0.5, 0.5], ["Si", "2h", 0.5, 0.5, 0.197]], "relaxed_in": "r²SCAN", "starting_structure": "a calculated one from the Materials Project"}, "values": {"resistivity_300K_microohm_cm": null}, "ground_state": {"method": "r²SCAN", "program": "dft", "energy_above_hull_meV_per_atom": 0, "magnetic_order": "antiferromagnetic"}, "notes_on_the_results": {"notes": ["No value is given. PBEsol loses or turns 41% of its moments, so the response would be of another state than the ground state's. Either state may be the real one.", "Its moments change by 21% with the smearing and k-points of the linear response, so they are too fragile for it. The run's numbers follow all the same. They may be far off.", "The DFT code relaxed the crystal again in PBEsol, starting from the ground state's magnetic order, where its volume is 3.8% smaller. The moments within its atoms' spheres are 41% below the ground state's. Linear response gave its harmonic phonons and their coupling to each spin's electrons, on a mesh that stands for a supercell 12 Å wide.", "With the spins held as they came out, the Boltzmann equation gives a perfect crystal 38.3 μΩ cm from phonons at 300 K, as the inverse of its mean conductivity. It is 43.7 along a, 50.5 along b and 28.1 along c. The mean free path, weighted by the current, is 8.07 nm.", "Carriers, in PBEsol: those of each spin have a plasma energy of 1.33 eV and 0.48 states per eV per atom, with λ = 0.12 and λ_tr = 0.12. λ_tr counts each collision by how much it turns the current.", "The two spins conduct alike along every direction, so the current isn't polarised.", "By Drude's formula, the resistivity is scaled from the plasma energies on the Fermi surface's mesh to the converged ones. On half as many points along each axis of that mesh, it differs by up to 8%. For any spin that carries much of the current, the full mesh's density of states is within 3% of the converged one. The phonons' own mesh wasn't refined. The phonons were calculated directly at none of the wavevectors that would double the magnetic cell, so an instability there could be missed."], "on_the_method": {"known_error": "It leaves out magnons and disorder of the spins, and in our tests it gave 0.24 to 0.79 times the measured resistivities of seven magnets that are ordered at 300 K, and Fe's current a polarisation of 21%, against 77% measured in a film (arXiv:2412.20531), but no crystal in those tests has f electrons among its bands. Those runs had passed the checks that this one failed."}}, "run_times": {"this_property": ["PBEsol single point, 2 runs (10 atoms, spin-polarised): 8 s (54 k-points) and 17 s (432 k-points) on 4 vCPUs (AMD EPYC).", "PBEsol relaxation (10 atoms, 225 k-points, spin-polarised, 6 steps): 11 s on 16 vCPUs (AMD EPYC).", "PBEsol DFPT electron–phonon coupling with its ground state and Boltzmann resistivity (10 atoms, 243 k-points, 9-point q-mesh, 4,608-point fine k- and q-mesh, spin-polarised): 34 min on 60 vCPUs (Intel Xeon).", "Together these used 34 vCPU-hours."]}}